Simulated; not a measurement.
{"formula": "K2ReF7", "space_group": "C2/c", "property": "magnetic ground state among collinear orders", "method": {"name": "r²SCAN", "program": "dft", "known_error": "On insulators without a U in our tests, it told rightly whether a magnet has a net moment or is an antiferromagnet in 124 of 135, missed measured ordered moments by 0.4 μB on average, and gave an order to 9 of 22 that really have none. Its competing phases and elements may have used any of our builds. Put on one zero, their energies agreed within 0.13 meV per atom in nine of ten, but about one magnetic run in fifty ended in another state."}, "notes": ["The moments are spins alone, and a site's is that within a sphere whose radius is about 0.4 of its atom's shortest bond. That holds only a third to three quarters of a 4d or 5d ion's spin.", "A label such as F1 counts that element's sites, in the structure's order.", "The values with spin–orbit coupling rest on a further run, with no atom moved and the spins started along c. All the others leave it out.", "With spin–orbit coupling a gap in r²SCAN is usually too narrow, so it needn't be nearer the real one than the gap without.", "The magnetic orders were compared without spin–orbit coupling, which is strong on Re, and can change which is lowest."], "caution": "Some of these results are doubtful; see the notes after them.", "structure": {"cell": {"a": 13.401, "b": 6.344, "c": 9.728, "beta": 132.13}, "sites": [["K", "8f", 0.1552, 0.1633, 0.2334], ["Re", "4e", 0, 0.7003, 0.25], ["F", "4e", 0, 0.3938, 0.25], ["F", "8f", 0.0809, 0.0472, 0.9087], ["F", "8f", 0.1055, 0.3005, 0.6789], ["F", "8f", 0.1564, 0.3911, 0.9968]], "relaxed_in": "r²SCAN", "starting_structure": "a calculated one from the Alexandria database"}, "values": {"magnetic_order": "antiferromagnetic", "kind_of_order_is_decided_in_this_method": false, "net_moment_μB_per_formula_unit": 0.0, "site_moments_μB": {"Re": [0.98, -0.98], "F1": [0.03, -0.03], "F3": [0.08, -0.08], "F4": [0.04, -0.04]}, "with_spin_orbit": {"sizes_of_spin_moments_μB": {"Re": 0.96}}, "without_it_on_the_same_k_points": {"sizes_of_spin_moments_μB": {"Re": 0.98}}, "list_of_orders": [{"order": "spins opposed in none of the Re–Re pairs at 5.02 Å, all at 5.49 Å and all at 7.41 Å", "energy_meV_per_magnetic_atom": -0.5}, {"order": "the ground state's order (spins opposed in all of the Re–Re pairs at 5.02 Å, all at 5.49 Å and none at 7.41 Å)", "energy_meV_per_magnetic_atom": -0.4}, {"order": "spins opposed in half of the Re–Re pairs at 5.02 Å, all at 5.49 Å and half at 7.41 Å", "energy_meV_per_magnetic_atom": -0.3}, {"order": "spins opposed in none of the Re–Re pairs at 5.02 Å, half at 5.49 Å and half at 7.41 Å", "energy_meV_per_magnetic_atom": -0.3}, {"order": "parallel spins", "energy_meV_per_magnetic_atom": 0}]}, "ground_state": {"method": "r²SCAN", "program": "dft", "energy_above_hull_meV_per_atom": 30}, "notes_on_the_results": {"notes": ["By their coarse meshes of k-points, the list's energies can be several meV off.", "The lowest orders that were compared lie within 1 meV per magnetic atom of each other, so in this method the crystal would order only below about 10 K, if at all, unless other pairs of spins couple more strongly.", "The crystal lies 30 meV per atom above another structure of this formula, one built by analogy with a form of K₂NbF₇, in space group P2_1/c.", "The magnetic order is undecided, since the lowest states are too close to rank with confidence. One of them has a net moment of 2.0 μB per formula unit, and the values are for another. Spins are opposed in all of the Re–Re pairs at 5.02 Å and in all at 5.49 Å. The spins form alternating (001) layers, 3.6 Å apart.", "This is the lowest state found from 11 collinear starts. The list's distances and energies, per Re, are from rougher runs with fewer k-points, on the structure relaxed from parallel spins. With the full k-points, and relaxed only where that promised a gain, this state lies 0.4 meV per Re below parallel spins. Relaxing this order promised next to no gain, so its structure is the one to which the parallel start relaxed. The order that is lowest in the list has no final run to set against this one, so the pattern of the opposed spins is in doubt. The gap depends on the order: in r²SCAN and on the same k-points, another state, with a net moment of 2.0 μB per formula unit, has a gap that is 0.06 eV narrower. The list leaves out further states, from −0.2 up.", "Without a U, the gap in r²SCAN of a compound with moments on an open d shell can be several times too narrow."]}}